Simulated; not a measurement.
{"formula": "Ba2PdIrO6", "space_group": "I4/m", "property": "Mössbauer parameters", "of": {"nucleus": "193Ir"}, "method": {"name": "r²SCAN", "program": "dft", "known_error": "These runs use the DFT code's usual PAW data, as the ground state did."}, "notes": ["The hyperfine field rests on the calculated magnetic order, leaves out its orbital and dipolar parts, which can be as large, and isn't given as a value. It has hardly been tested at this nucleus, and may be several times off.", "Spin–orbit coupling is left out, which can move the gradients at and beside Ir. In our tests it moved some heavy elements' by next to nothing, and Bi's in Bi₂Se₃ by over half.", "The gradients are those of the magnetic state, whose order, uneven filling of the orbitals or slight distortion can give a site a gradient or an asymmetry that the structure's symmetry forbids.", "The gradient at Ir depends on how its open d shell is filled, which spin–orbit coupling, left out here, can change. In our tests on four salts of Fe with nearly degenerate d orbitals, the splittings were mostly 1.6 to 3 times too large.", "The remaining notes are on the crystal's structure and ground state.", "The magnetic orders were compared without spin–orbit coupling, which is strong on Ir, and can change which is lowest.", "r²SCAN can choose the wrong magnetic order, or give one to a crystal that really has none."], "caution": "The crystal's structure or ground state is in some doubt; see the notes after the results.", "structure": {"cell": {"a": 5.454, "c": 9.514}, "sites": [["Ba", "4d", 0, 0.5, 0.25], ["Pd", "2a", 0, 0, 0], ["Ir", "2b", 0, 0, 0.5], ["O", "4e", 0, 0, 0.2956], ["O", "8h", 0.1957, 0.3161, 0]], "relaxed_in": "r²SCAN", "starting_structure": "a calculated one from the Alexandria database"}, "values": {"sites": {"Ir": {"isomer_shift_mm_per_s": 0.54, "quadrupole_splitting_mm_per_s": -2.97, "Vzz_1e21_V_per_m2": -19.2, "asymmetry": 0.01, "Vzz_axis": "along c (towards a neighbouring O)", "contact_hyperfine_field_T": null}}}, "ground_state": {"method": "r²SCAN", "program": "dft", "energy_above_hull_meV_per_atom": 52, "magnetic_order": "antiferromagnetic"}, "notes_on_the_results": {"notes": ["The parameters are for atoms at rest. Velocities are for the γ ray of 73 keV. The splitting has the sign of eQVzz, for the ground level's tabulated quadrupole moment Q of +751 mb (Stone, IAEA, INDC(NDS)-0833, 2021).", "At Ir the calculation gives a contact hyperfine field of size 79.9 T.", "By Löwdin's projections in the DFT code, Ir's d orbitals hold 6.62 electrons, and dxy + dx²−y² − (dxz + dyz)/2 − dz² is −0.08, with z along the axis of Vzz. These counts move charge from anions to cations, so they compare only between sites with like neighbours, and to about 0.03 electron. A positive imbalance makes Vzz more positive, but uneven p orbitals, which aren't counted, often outweigh it.", "The isomer shift is against Ir metal, from the density at the nucleus by a straight line that is fitted to the measured shifts of 7 sites. So few sites make the known error itself unsure, and five of them are complex ions, which we calculated in salts of our own choice.", "The remaining notes are on the crystal's structure and ground state.", "Without a U, the gap in r²SCAN of a compound with moments on an open d shell can be several times too narrow."]}, "run_times": {"this_property": ["r²SCAN single point with electric field gradients (20 atoms, 432 k-points, spin-polarised): 2.4 min on 16 vCPUs (Intel Xeon).", "r²SCAN single point (20 atoms, 432 k-points, spin-polarised): 58 s on 16 vCPUs (AMD EPYC).", "Together these used 53 vCPU-minutes."]}}